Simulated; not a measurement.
{"formula": "Pd8CuSi2", "space_group": "C2/m", "property": "optical response and colour of a metal", "method": {"name": "r²SCAN", "program": "dft", "known_error": "In our tests on 21 metals, its reflectance near 633 nm missed the measured one by 4 percentage points in the median, but by 19 to 28 in copper, TiN and AuAl₂, and in an earlier test by 38 in VN."}, "notes": ["The spectrum is that of independent particles, without local fields or spin–orbit coupling. The free electrons' damping isn't calculated, but taken as 0.1 eV. The transitions between bands are smeared by 0.1 eV, and their lifetimes, which would smooth peaks and dips, are left out.", "A reflectance is a flat surface's at normal incidence, and the colour is that of its mirror reflection in daylight. They and ε are means over polarisations. The film is free-standing and has that mean ε, and the sunlight is AM1.5G. The sphere is far smaller than the wavelength, and a value for a range is a mean over photon energy.", "The lowest plasmon is taken as the first energy at which ε₁ rises through zero with an ε₂ under 2, or under 5 if that zero is sharp."], "structure": {"cell": {"a": 14.434, "b": 3.944, "c": 5.941, "beta": 110.08}, "sites": [["Pd", "4i", 0.0951, 0, 0.4707], ["Pd", "4i", 0.1748, 0, 0.9623], ["Pd", "4i", 0.3035, 0, 0.6914], ["Pd", "4i", 0.4683, 0, 0.2361], ["Cu", "2a", 0, 0, 0], ["Si", "4i", 0.3182, 0, 0.3072]], "relaxed_in": "r²SCAN", "starting_structure": "a calculated one from the Alexandria database"}, "values": {"unscreened_plasma_energy_of_free_electrons_eV": 4.62, "least_unscreened_plasma_energy_over_polarisations_eV": 4.35, "polarisation_of_plasmon_and_onset": "in the direction in which the crystal conducts best", "lowest_plasmon_eV": null, "interband_onset_eV": null, "reflectance_percent": {"450 nm": 53, "550 nm": 57, "633 nm": 59, "650 nm": 60}, "permittivity_at_633_nm": {"ε1": -6.2, "ε2": 17}, "interband_ε2": {"0.5 eV": 71, "0.75 eV": 47, "1 eV": 32, "1.25 eV": 27, "1.5 eV": 24, "2 eV": 16, "3 eV": 10, "5 eV": 5.3}, "plasmonic_quality_−ε1/ε2_at_633_nm": 0.37, "colour_CIELAB": {"L*": 80, "a*": 1, "b*": 4, "C*": 4}, "sunlight_absorbed_by_an_opaque_piece_percent": 36, "daylight_through_a_10_nm_film_percent": 28, "width_of_hyperbolic_range_eV": 0.0, "absorption_of_a_small_sphere_in_water_um2_per_um3": {"400 to 700 nm": 20, "700 to 1350 nm": 5.2}, "mean_interband_ε2_from_800_to_2500_nm": 37}, "ground_state": {"method": "r²SCAN", "program": "dft", "energy_above_hull_meV_per_atom": 43, "magnetic_order": "none"}, "notes_on_the_results": {"notes": ["The free electrons' plasma energy is 4.62 eV (4.9 at 40° from a, 4.6 along b and 4.4 at 20° from c). The plasmon is given for light polarised in the direction in which the crystal conducts best. That polarisation's ε₁ first rises through zero at 5.21 eV, but with an ε₂ of 5.0 that is too damped to count as a plasmon. That polarisation has no plasmon up to 24 eV.", "For light polarised in the direction in which the crystal conducts best, the ε₂ of the transitions between bands is already over 1 at 0.3 eV, the lowest energy that is looked at, so no onset is given.", "At 633 nm, depending on the polarisation, the reflectance runs from 57 to 61%, a contrast of 4 points.", "The absorption of a small sphere of it in water has no strong, clear peak between 0.5 and 5 eV, but rises to 74 μm² per μm³ by 5 eV. The sphere's plasmon needs ε₁ near −3.5 and a small ε₂.", "From 5.03 eV to 6.17 eV, ε₁ is negative for one polarisation and positive for another. But to count as hyperbolic it has to be larger in size than ε₂ in both, and no such range is 0.05 eV wide. Within that stretch it comes nearest at 5.96 eV, where ε is −0.39 + 4.5i along b and 0.36 + 4.3i at 32° from c."]}, "run_times": {"this_property": ["r²SCAN single point with independent-particle optics (11 atoms, 384 k-points, 178 bands, k·p interpolation between the k-points): 60 s on 16 vCPUs (AMD EPYC)."]}}